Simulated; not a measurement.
{"formula": "Ti6FeNi", "space_group": "I4/mmm", "property": "plasma frequency and Fermi velocity", "method": {"name": "r²SCAN", "program": "The DFT code and BoltzTraP2 26.3.1", "known_error": "In our tests on 28 metals, its plasma frequencies missed the measured ones by 13% in the median and were mostly too high, most of all in the magnets Fe and FeSn, at 1.7 and 2.6 times the measured."}, "notes": ["BoltzTraP2 interpolated the bands from 576 irreducible k-points. The sums over the Fermi surface are at 300 K, without spin–orbit coupling. The plasma frequency is Drude's, unscreened. All electrons are taken to have one mean free path λ, which isn't calculated. Correlations that make electrons heavier are left out.", "These are the figures of the magnetic order that is given, and can change much with that order.", "The remaining notes are on the crystal's structure and ground state.", "r²SCAN puts the magnetic metals Cr, Fe and Co too low in energy beside many of their compounds, so one that has been made can seem unstable, most of all where that element is among its competing phases.", "r²SCAN can give a metal moments that are too large, or that the real one lacks, and can choose the wrong order."], "caution": "The crystal's structure or ground state is in some doubt; see the notes after the results.", "structure": {"cell": {"a": 4.221, "c": 13.592}, "sites": [["Ti", "4e", 0, 0, 0.248], ["Ti", "8g", 0, 0.5, 0.1097], ["Fe", "2a", 0, 0, 0], ["Ni", "2b", 0, 0, 0.5]], "relaxed_in": "r²SCAN", "starting_structure": "a calculated one from the Alexandria database"}, "values": {"plasma_frequency_eV": 2.47, "rms_fermi_velocity_1e5_m_per_s": 1.97, "resistivity_times_mean_free_path_1e-16_ohm_m2": 17.4, "lowest_plasma_frequency_eV": 1.94, "highest_plasma_frequency_eV": 2.7, "resistivity_times_mean_free_path_along_best_axis_1e-16_ohm_m2": 15.1, "resistivity_times_mean_free_path_along_worst_axis_1e-16_ohm_m2": 25.3}, "ground_state": {"method": "r²SCAN", "program": "dft", "energy_above_hull_meV_per_atom": 53, "magnetic_order": "antiferromagnetic", "kind_of_order_is_decided_in_this_method": false}, "notes_on_the_results": {"notes": ["The plasma frequency is 2.70 eV in the ab plane and 1.94 along c, with a root mean square of 2.47. On their own k-mesh, these sums have 0.91 states per eV and atom at the Fermi level.", "The resistivity times λ is 15.1 × 10⁻¹⁶ Ω m² in the ab plane and 25.3 along c, with a harmonic mean of 17.4.", "The remaining notes are on the crystal's structure and ground state.", "The magnetic order is undecided, since the lowest states are too close to rank with confidence."]}, "run_times": {"this_property": ["r²SCAN single point with band energies, 8 runs (16 atoms, 392 k-points, spin-polarised): from 27 s (bands at 45 k-points) to 95 s (bands at 320 k-points) on 16 vCPUs (AMD EPYC), summing to 8.5 min.", "BoltzTraP2, band interpolation and Boltzmann transport, 4 runs (16 atoms, 30 bands): from 5 s (98 irreducible k-points) to 8 s (576 irreducible k-points) on 4 vCPUs (Intel Xeon), summing to 25 s.", "Together these used 2.3 vCPU-hours."]}}